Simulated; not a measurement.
{"formula": "MnCr2S4", "space_group": "Fd-3m", "property": "relaxed structure and ground state", "method": {"name": "rVV10", "program": "VASP 6.6.1", "in_general": "The crystal is relaxed with density functional theory in VASP, a plane-wave PAW code, using rVV10, a nonlocal van der Waals functional, with spin. DFT starts from a learned potential's guess (PET-MAD or PET-OMat) where that lies near the starting structure, and from the starting structure too where the guess goes far. A few collinear magnetic orders are tried wherever a moment survives, and the relaxation keeps the starting symmetry unless such an order lowers it. All this is at 0 K, for perfectly ordered crystals, without zero-point energy, spin–orbit coupling or a Hubbard U. VASP gives the energies, forces and stresses, and our own optimiser moves the atoms and the cell, with the stress corrected for the finite cutoff.", "caveats": ["This functional's exchange is a GGA's, which makes a magnetic insulator's gap far too narrow, or closes it. In our test rev-vdW-DF2 gave NiCl₂ 1.0 eV, where HSE06 gave 4.2."]}, "notes": ["This functional's exchange is a GGA's, which makes a magnetic insulator's gap far too narrow, or closes it. In our test rev-vdW-DF2 gave NiCl₂ 1.0 eV, where HSE06 gave 4.2."], "values": {"volume_Å3_per_atom": 18.3, "density_g_per_cm3": 3.72, "formation_energy_eV_per_atom": -0.747, "band_gap_eV": 0.31, "least_direct_gap_eV": 0.31, "magnetic_order": "ferrimagnetic", "net_spin_moment_μB_per_formula_unit": 1.0, "largest_atomic_spin_moment_μB": 3.81}, "structure": {"origin_choice": 2, "cell": {"a": 10.082}, "sites": [["Mn", "8a", 0.125, 0.125, 0.125], ["Cr", "16d", 0.5, 0.5, 0.5], ["S", "32e", 0.2605, 0.2605, 0.2605]], "relaxed_in": "rVV10", "starting_structure": "a measured one from the Crystallography Open Database", "before_relaxation": {"space_group": "Fd-3m", "origin_choice": 2, "cell": {"a": 10.11}, "sites": [["Mn", "8a", 0.125, 0.125, 0.125], ["Cr", "16d", 0.5, 0.5, 0.5], ["S", "32e", 0.2613, 0.2613, 0.2613]]}}, "measured": ["Measured at an unlisted temperature: a = 10.110 Å (Raccah et al., Journal of Applied Physics, 1966; COD 9012044). The relaxed volume is 0.8% smaller. In the measured cell, the relaxed fractional coordinates put every atom within 0.02 Å of its measured place."], "notes_on_the_results": {"notes": ["Relaxed MnCr₂S₄: space group Fd-3m, 14 atoms in the primitive cell, 18.30 Å³ per atom, 3.72 g/cm³", "Neighbours: Mn has 4 S at 2.37 Å [MnS₄ tetrahedron]. Cr has 6 S at 2.42 Å [CrS₆ octahedron, angles 85 to 95°]. S has 1 Mn at 2.37 Å and 3 Cr at 2.42 Å. The shortest Cr–Cr distance is 3.56 Å.", "Formation energy: −0.747 eV per atom, from antiferromagnetic γ-Mn (space group I4/mmm, not its usual form), antiferromagnetic bcc Cr (space group Im-3m) and orthorhombic S₈ (space group Fddd).", "Magnetism: ferrimagnetic, with a net moment of 1.00 μB per formula unit (μ₀M = 0.091 T). Spins are parallel out to 3.56 Å, and opposed in all of the Cr–Mn pairs at 4.18 Å and in none of the Mn–Mn pairs at 4.37 Å. The moments within atomic spheres, whose radii are about 0.4 of each atom's shortest bond and so grow with it, are Mn −3.81, Cr 2.50, S −0.06 μB.", "This is the lowest state found from eight collinear starts. On the structure relaxed from parallel spins, rougher runs with fewer k-points give the states these energies in meV per Mn or Cr atom, by the share of pairs that are opposed: this order (none of Cr–Cr at 3.59 Å and all of Cr–Mn at 4.21 Å), −47; none of Cr–Cr at 3.59 Å and half of Cr–Mn at 4.21 Å, −38; half of Cr–Cr at 3.59 Å and half of Cr–Mn at 4.21 Å, −34; parallel, 0. With each relaxed and with the full k-points, this state lies 54 meV per Mn or Cr atom below parallel spins. The list leaves out further states, from −32 up.", "Band gap (rVV10): 0.31 eV, direct, at Γ. Both edges belong to the minority spin."]}, "run_times": {"this_calculation": ["VASP, rVV10 single point, 12 runs (14 atoms, spin-polarised): from 51 s (16 k-points, light settings) to 2.6 min (128 k-points) on 16 vCPUs, summing to 23 min.", "The learned potential PET-OMat, finite-difference Hessian to precondition DFT's relaxation, 2 runs (14 atoms): 7 to 9 s each on 4 vCPUs (Intel Xeon).", "VASP, rVV10 relaxation, 2 runs (14 atoms, 4×4×4 k-mesh, spin-polarised): 5.5 min (4 steps) and 5.8 min (3 steps) on 16 vCPUs.", "VASP, rVV10 single point with band energies (14 atoms, 5×5×5 k-mesh, bands at 38 k-points, spin-polarised): 4.9 min on 16 vCPUs (AMD EPYC).", "Together these used 10 vCPU-hours."]}}